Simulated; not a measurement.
{"formula": "Li3NbO4", "space_group": "Pmn2_1", "property": "elastic stiffness", "method": {"name": "r²SCAN, from the stresses under strains of about 1% with the atoms relaxed, at 0 K", "program": "dft", "known_error": "In our tests of r²SCAN on semiconductors and insulators without moments, the bulk modulus was typically 6% from the measured one (167 crystals), and the shear modulus 4%, mostly too high (57)."}, "notes": ["The constants are the independent ones, in Voigt's notation, with x along a and y in the plane of a and b.", "The first three moduli are a polycrystal's, as Hill's means of Reuss's and Voigt's bounds, and they give the sound speeds and the Debye temperature. The hydrostatic bulk modulus is a single crystal's, in the limit of zero pressure. The minimum conductivity is Cahill's estimate of what vibrations alone would carry in the same solid fully disordered, at high temperature, and isn't the crystal's.", "An elastically stable crystal can still have unstable vibrations.", "The remaining notes are on the crystal's structure and ground state.", "In a wide-gap oxide of Ti, V, Nb, Ta, Mo or W, the gap in r²SCAN is typically 0 to 15% below the measured edge of absorption, by our tests."], "values": {"bulk_modulus_GPa": 63.3, "shear_modulus_GPa": 30.6, "young_modulus_GPa": 79.0, "poisson_ratio": 0.29, "elastically_stable": true, "elastic_constants_GPa": {"C11": 121, "C12": 49.9, "C13": 50.6, "C22": 115, "C23": 49.5, "C33": 64.1, "C44": 38.4, "C55": 44.4, "C66": 32.8}, "density_g_per_cm3": 3.31, "hydrostatic_bulk_modulus_GPa": 59.9, "bulk_modulus_bounds_GPa": [59.9, 66.6], "shear_modulus_bounds_GPa": [28.0, 33.1], "universal_anisotropy_index": 1.0, "bulk_over_shear_modulus": 2.07, "young_moduli_along_x_y_z_GPa": [79.3, 74.9, 34.2], "linear_compressibilities_along_x_y_z_per_TPa": [2.25, 2.66, 11.8], "longitudinal_sound_speed_km_per_s": 5.61, "transverse_sound_speed_km_per_s": 3.04, "mean_sound_speed_km_per_s": 3.39, "debye_temperature_K": 452, "minimum_lattice_thermal_conductivity_W_per_m_K": 1.3}, "structure": {"cell": {"a": 6.506, "b": 5.604, "c": 4.895}, "sites": [["Li", "2a", 0, 0.1857, 0], ["Li", "4b", 0.2459, 0.3394, 0.4987], ["Nb", "2a", 0, 0.8365, 0.5058], ["O", "2a", 0, 0.1538, 0.3986], ["O", "2a", 0, 0.8344, 0.8854], ["O", "4b", 0.2355, 0.6757, 0.3977]], "relaxed_in": "r²SCAN", "starting_structure": "a calculated one from the Open Quantum Materials Database"}, "ground_state": {"method": "r²SCAN", "program": "dft", "energy_above_hull_meV_per_atom": 21, "magnetic_order": "none"}, "notes_on_the_results": {"notes": ["The remaining notes are on the crystal's structure and ground state.", "The crystal lies 21 meV per atom above another structure of this formula, a measured one (COD 2009724) in space group I-43m."]}, "run_times": {"this_property": ["r²SCAN relaxation in a fixed cell for the elastic constants, 7 runs (16 atoms, 120 k-points): from 7 s (1 step) to 21 s (5 steps) on 16 vCPUs (AMD EPYC), summing to 1.9 min."]}}